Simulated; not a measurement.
{"formula": "Li2ZnSiO4", "space_group": "Pmn2_1", "property": "elastic stiffness", "method": {"name": "r²SCAN, from the stresses under strains of about 1% with the atoms relaxed, at 0 K", "program": "dft", "known_error": "In our tests of r²SCAN on semiconductors and insulators without moments, the bulk modulus was typically 6% from the measured one (167 crystals), and the shear modulus 4%, mostly too high (57)."}, "notes": ["The constants are the independent ones, in Voigt's notation, with x along a and y in the plane of a and b.", "The first three moduli are a polycrystal's, as Hill's means of Reuss's and Voigt's bounds, and they give the sound speeds and the Debye temperature. The hydrostatic bulk modulus is a single crystal's, in the limit of zero pressure. The minimum conductivity is Cahill's estimate of what vibrations alone would carry in the same solid fully disordered, at high temperature, and isn't the crystal's.", "An elastically stable crystal can still have unstable vibrations.", "The remaining notes are on the crystal's structure and ground state.", "The gap in r²SCAN is typically 20 to 30% too narrow, by our tests."], "values": {"bulk_modulus_GPa": 103, "shear_modulus_GPa": 52.6, "young_modulus_GPa": 135, "poisson_ratio": 0.28, "elastically_stable": true, "elastic_constants_GPa": {"C11": 230, "C12": 73.6, "C13": 62.6, "C22": 155, "C23": 51.0, "C33": 183, "C44": 45.6, "C55": 50.2, "C66": 45.2}, "density_g_per_cm3": 3.54, "hydrostatic_bulk_modulus_GPa": 101, "bulk_modulus_bounds_GPa": [101, 105], "shear_modulus_bounds_GPa": [51.7, 53.6], "universal_anisotropy_index": 0.22, "bulk_over_shear_modulus": 1.95, "young_moduli_along_x_y_z_GPa": [186, 125, 158], "linear_compressibilities_along_x_y_z_per_TPa": [1.98, 4.34, 3.58], "longitudinal_sound_speed_km_per_s": 7.0, "transverse_sound_speed_km_per_s": 3.86, "mean_sound_speed_km_per_s": 4.3, "debye_temperature_K": 593, "minimum_lattice_thermal_conductivity_W_per_m_K": 1.8}, "structure": {"cell": {"a": 6.073, "b": 5.366, "c": 4.938}, "sites": [["Li", "4b", 0.2485, 0.1672, 0], ["Zn", "2a", 0, 0.3391, 0.4978], ["Si", "2a", 0, 0.6723, 0.9934], ["O", "2a", 0, 0.3826, 0.0996], ["O", "2a", 0, 0.6738, 0.6625], ["O", "4b", 0.22, 0.8187, 0.1031]], "relaxed_in": "r²SCAN", "starting_structure": "a calculated one from the Materials Cloud three-dimensional crystals database, as copied in the data set Massive Atomic Diversity"}, "ground_state": {"method": "r²SCAN", "program": "dft", "energy_above_hull_meV_per_atom": 0, "magnetic_order": "none"}, "run_times": {"this_property": ["r²SCAN relaxation in a fixed cell for the elastic constants, 7 runs (16 atoms, 120 k-points): from 6 s (1 step) to 17 s (5 steps) on 16 vCPUs (AMD EPYC), summing to 1.7 min."]}}